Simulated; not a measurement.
{"formula": "Se2Cl2", "space_group": "P2_1/c", "property": "lattice thermal conductivity", "of": {"temperature_K": 600}, "method": {"name": "the phonons' Boltzmann equation with three-phonon, four-phonon and isotope scattering, and wave-like tunnelling between branches, on forces from r²SCAN+rVV10", "program": "The DFT code, phono3py 4.13 and FourPhonon 1.3, with our own scripts for the force constants", "known_error": "In our tests near 300 K, some in PBEsol, crystals that were too anharmonic for this method or had imaginary modes came out at 0.3 to 4 times the measured value."}, "notes": ["An element's sites are numbered in the order in which the structure lists them.", "Wavevectors q are in the reciprocal axes of the conventional cell.", "The remaining notes are on the crystal's structure and ground state.", "In a crystal of molecules, the gap in r²SCAN+rVV10 was typically 35 to 45% narrower than by G₀W₀ in our tests."], "caution": "Some of these results are doubtful; see the notes after them.", "values": {"conductivity_W_per_m_K": null}, "structure": {"cell": {"a": 7.07, "b": 13.672, "c": 4.781, "beta": 95.64}, "sites": [["Se", "4e", 0.0996, 0.1418, 0.4204], ["Se", "4e", 0.2963, 0.0477, 0.6937], ["Cl", "4e", 0.169, 0.6461, 0.8629], ["Cl", "4e", 0.4474, 0.1498, 0.0121]], "relaxed_in": "r²SCAN+rVV10", "starting_structure": "a measured one from the Crystallography Open Database"}, "ground_state": {"method": "r²SCAN+rVV10", "program": "dft", "energy_above_hull_meV_per_atom": 41, "magnetic_order": "none"}, "notes_on_the_results": {"notes": ["The conductivity isn't settled, since at 600 K the calculated widths of its phonons are on average 30.0% of their frequencies, counting none as over 100%, and we trust this perturbation theory only up to 8%. Without four-phonon scattering, whose calculated rates are unsure once they are so high, the mean width would be 14.2%. The fitted force constants give no imaginary phonon.", "Much of the heat would pass by tunnelling between modes, which this method overestimates in a crystal of weakly bound layers, chains or molecules. The solution itself came to 0.26 W/(m K), as a mean over directions. That and the figures below may be far off, and count as no values. In our tests, crystals that were too anharmonic mostly came out at 0.4 to 0.9 times their measured conductivities, but CuI at 4 times. The force constants were fitted to the forces in 86 randomly displaced supercells, with Born charges found by perturbation theory with r²SCAN.", "By direction, the solution came to 0.31 W/(m K) along a, 0.21 along b and 0.26 along c, and its principal values are 0.21, 0.23 and 0.35. The lowest lies along b. The lowest isn't settled, since much of it is tunnelling between modes, which this method overestimates across weakly bound layers or chains. The middle principal value, 0.23, may be too high, since 72% of it is tunnelling between modes, which this method overestimates across weakly bound chains or molecules.", "The heat capacity is 1.42 MJ/(m³ K). In displacements as large as classical thermal motion's, the cubic forces are 29% of the harmonic ones. The strongest bonds set that figure, which says little of a loosely held atom. Over all the modes, most of which carry little heat, the phonons' widths are on average 30.0% of their frequencies, and would be 14.2% without four-phonon scattering. Four-phonon collisions make 37% of the scattering of those that carry the heat.", "Half of the heat is carried by phonons below 20 cm⁻¹, and nine tenths below 69, in a spectrum that reaches 339 and whose widest gap runs from 156 to 285. Half is carried by free paths of over 1.2 nm, in modes that hold 1.2% of the heat capacity. Half is carried by phonons that are faster than 1.2 km/s, and half by those that live longer than 0.99 ps. These medians follow whichever modes still carry the heat, so more scattering can raise them.", "By frequency, in steps of 50 cm⁻¹ from zero, the shares of the heat are 86, 6, 2, 0, 0, 0 and 5%. By branch, counted from the lowest at each wavevector, the first 6 carry 24, 22, 18, 7, 7 and 4%, and the other 42 together 19%.", "These are the 8 modes with the largest shares of the heat on this mesh of 495 wavevectors, each with its number of equivalent wavevectors, its frequency, speed and lifetime, and their joint share: branch 3 at q = (0, 0, 1/11), ×2, 13 cm⁻¹, 2.1 km/s, 3.5 ps, 2.4%; branch 2 at q = (0, 1/5, 1/11), ×4, 11 cm⁻¹, 1.8 km/s, 2.6 ps, 1.9%; branch 1 at q = (0, 0, 1/11), ×2, 9 cm⁻¹, 1.6 km/s, 5.0 ps, 1.9%; branch 1 at q = (1/9, 1/5, 0), ×4, 5 cm⁻¹, 1.5 km/s, 4.1 ps, 1.8%; branch 2 at q = (1/9, 1/5, 0), ×4, 10 cm⁻¹, 1.7 km/s, 2.6 ps, 1.6%; branch 2 at q = (1/9, 0, 0), ×2, 7 cm⁻¹, 1.5 km/s, 6.0 ps, 1.6%; branch 3 at q = (1/9, 0, 0), ×2, 11 cm⁻¹, 2.3 km/s, 2.4 ps, 1.5%; branch 2 at q = (0, 1/5, 0), ×2, 8 cm⁻¹, 1.5 km/s, 5.9 ps, 1.5%. The modes nearest Γ also stand for the longer waves that the mesh misses, so their shares, and those of the lowest frequencies, depend on the mesh. The four-phonon rates are sampled at random, so the lifetime and share of a mode that is scattered mostly that way can be far off.", "It would be 16% higher without four-phonon scattering, the same with one isotope of each element, and the same by relaxation times, which treat every collision as resisting the flow. Tunnelling between modes gives 79% of it, or 0.21 W/(m K), which is left out of the shares of the heat above. Our own correction for the longest sound waves, which phono3py's mesh samples poorly, gives 2% of the conductivity. In grains of 100 nm, whose walls scatter every phonon, it is 0.26 W/(m K), or 100% as much. That includes 0.21 W/(m K) of tunnelling, which was calculated again with the walls' scattering added to the modes' widths. Of the heat in those grains, tunnelling aside, half is carried below 20 cm⁻¹ and nine tenths below 71, and the lowest three branches carry 63%. Tunnelling isn't calculated again for the mean values without four-phonon scattering and with one isotope of each element, but is held at 0.21 W/(m K).", "By the fitted force constants, the lowest optical mode at Γ is 22 cm⁻¹, with 62% of its kinetic energy on Se (43% on Se1 and 19% on Se2) and 38% on Cl (21% on Cl1 and 17% on Cl2); and the lowest mode of the waves that double the cell, at q = (0, 1/2, 0), is 10 cm⁻¹, with 66% of its kinetic energy on Se (36% on Se1 and 30% on Se2) and 34% on Cl (18% on Cl1 and 16% on Cl2). Under 40 cm⁻¹ the fit can be off by tens of cm⁻¹, and can hide a weak instability. A mode can be low because its atoms are heavy, so these shares needn't show which atom is held most loosely.", "At 600 K its phonons are strongly damped. Heat then also shifts their frequencies, which is left out, and can change the value by a third or more.", "In its harmonic spectrum, by frozen waves, a mode at Γ or on the zone's boundary is too soft, beside the calculation's noise, to be sure of its frequency or that it's real."]}, "run_times": {"this_property": ["Drawing of randomly displaced supercells: 1 s on 4 vCPUs (AMD EPYC).", "r²SCAN+rVV10 single point, 84 runs: from 7 s (80 atoms, 1 k-point) to 55 s (80 atoms, 2 k-points) on 16 vCPUs, summing to 24 min.", "r²SCAN+rVV10 single point, 6 runs (48 atoms, 2 k-points): 21 to 30 s each on 4 vCPUs (Intel Xeon), summing to 2.7 min.", "r²SCAN DFPT permittivity and Born charges with their ground state (16 atoms, 30 k-points, further k-points of its own for the field's response): 78 s on 16 vCPUs (Intel Xeon).", "phono3py and FourPhonon, phonon Boltzmann transport with three-phonon scattering and randomly sampled four-phonon processes, after a fit of force constants to given forces (16 atoms, 495 three-phonon q-points): 6.5 min on 16 vCPUs (Intel Xeon).", "Together these used 8.6 vCPU-hours."]}}